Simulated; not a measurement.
{"formula": "La10Si8O3", "space_group": "P6/mmm", "property": "relaxed structure and formation energy", "method": {"name": "r²SCAN", "program": "dft", "known_error": "On alloys and other crystals with few anions or none in our tests, it missed measured formation enthalpies by 0.05 eV per atom and volumes by 1.5% on average."}, "notes": ["A learned potential took the relaxation's first steps, and DFT finished it. No distortion of lower symmetry was looked for, except any that an order of spins or orbitals brings, so the crystal may be unstable against one.", "The hull is built from a list of measured and predicted phases of these elements, in the same method. Most of those were relaxed by a learned potential and then loosely by DFT, which in a few left the potential's cell as it was.", "The states at the Fermi level are averaged over about 0.1 eV.", "A label such as La1 counts that element's sites, in the structure's order.", "The formation energy is relative to double hcp La, diamond Si and O₂ molecules.", "Our list of phases has no other structure of this formula, so none was compared."], "structure": {"cell": {"a": 10.981, "c": 4.679}, "sites": [["La", "1a", 0, 0, 0], ["La", "3g", 0.5, 0, 0.5], ["La", "6l", 0.2097, 0.4194, 0], ["Si", "2d", "1/3", "2/3", 0.5], ["Si", "6k", 0.2173, 0, 0.5], ["O", "3f", 0.5, 0, 0]], "relaxed_in": "r²SCAN", "before_relaxation": {"source": "a measured one from the Crystallography Open Database", "space_group": "P6/mmm", "cell": {"a": 10.975, "c": 4.68}, "sites": [["La", "1a", 0, 0, 0], ["La", "3g", 0.5, 0, 0.5], ["La", "6l", 0.2103, 0.4206, 0], ["Si", "2d", "1/3", "2/3", 0.5], ["Si", "6k", 0.2168, 0, 0.5], ["O", "3f", 0.5, 0, 0]]}}, "values": {"formation_energy_eV_per_atom": -1.485, "energy_above_hull_meV_per_atom": 8, "cohesive_energy_eV_per_atom": 5.54, "band_gap_eV": 0.0, "states_at_fermi_level_per_eV_per_atom": 0.5, "unenhanced_sommerfeld_coefficient_mJ_per_K2_per_mol_of_atoms": 1.17, "density_g_per_cm3": 5.65, "volume_Å3_per_atom": 23.27, "magnetic_order": "none", "dimensions_of_bonding": 3, "is_polar": false, "nearest_neighbours_Å": {"La–O": 2.34, "Si–Si": 2.39, "La–Si": 3.1}, "neighbours": {"La1": "12 Si at 3.34 Å and 6 La at 3.99 Å", "La2": "2 O at 2.34 Å (180° apart), 4 Si (2 at 3.10 and 2 at 3.17 Å) and 8 La at 3.69 Å", "La3": "2 O at 2.85 Å (149° apart), 6 Si (4 at 3.25 and 2 at 3.32 Å) and 9 La (4 at 3.69, 3 at 3.99 and 2 at 4.07 Å)", "Si1": "9 La (3 at 3.17 and 6 at 3.32 Å) [tricapped trigonal prism]", "Si2": "2 Si at 2.39 Å (120° apart) and 7 La (1 at 3.10, 4 at 3.25 and 2 at 3.34 Å)", "O": "6 La (2 at 2.34 and 4 at 2.85 Å, the nearest two 180° apart) [OLa₆ octahedron, uneven bonds]"}, "lowest_mixture_of_other_formulas": [{"formula": "LaSi", "space_group": "Cmcm", "share_of_atoms": 0.762, "formation_energy_eV_per_atom": -0.809, "structure_is_from": "the Materials Project"}, {"formula": "La2O3", "space_group": "P-3m1", "share_of_atoms": 0.238, "formation_energy_eV_per_atom": -3.683, "structure_is_from": "the Materials Project"}], "energy_above_that_mixture_meV_per_atom": 8}, "measured": ["Measured at 298 K: a = 10.975 Å and c = 4.680 Å (Wang et al., Journal of the American Chemical Society, 2008; COD 4108240). The relaxed volume is 0.1% larger. In the measured cell, the relaxed fractional coordinates put every atom within 0.02 Å of its measured place.", "Measured: volume 23.25 Å³/atom (298 K, diffraction)."], "notes_on_the_results": {"notes": ["The relaxed crystal is itself among the listed phases, one from the Materials Project, and the Materials Project or the COD lists a sample in its space group.", "No lower state came from starting with parallel or opposed spins."]}, "run_times": {"relaxation_and_ground_state": ["r²SCAN single point, 2 runs (21 atoms): 19 s (128 k-points, light settings) and 53 s (45 k-points, spin-polarised) on 4 vCPUs (Intel Xeon).", "r²SCAN single point, 12 runs: from 17 s (21 atoms, 275 k-points) to 2.2 min (42 atoms, 4×4×4 k-mesh, spin-polarised, light settings) on 16 vCPUs, summing to 12 min.", "r²SCAN relaxation (21 atoms, 128 k-points, 5 steps): 86 s on 16 vCPUs (Intel Xeon).", "r²SCAN single point with band energies (21 atoms, 144 k-points, bands at 56 k-points): 13 s on 16 vCPUs (AMD EPYC).", "Together these used 3.8 vCPU-hours."]}}